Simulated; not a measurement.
{"formula": "Cs2RbSnF6", "space_group": "R-3m", "property": "orbital make-up of the electronic states", "method": {"name": "r²SCAN, with Löwdin's projections of the states", "program": "our DFT code", "known_error": "In our tests on 61 crystals, our DFT code and VASP agreed within 0.05 eV on a centre and 1 point on a share nine times in ten, but another choice of orbitals often changes a share by 10 to 60% of itself, and typically moves a centre by 0.1 eV, or by 0.3 for an early metal's d and 0.7 for a metal's p."}, "notes": ["Our DFT code projects the states on free atoms' orbitals, made orthogonal by Löwdin's method, and our own script averages over energy, so counts and shares are approximate.", "A shell's centre is the mean energy of the middle 80% of its filled states, over all its element's atoms, and its marks are the means around their 10% and 90% points. Its count includes its share of the bonds, so a formally empty shell has one too.", "What a shell has below the lowest energy that is counted, as in the 2s bands of N, O and F, is left out, so its count can be short.", "Energies are from the valence-band top, and states are counted down to −12 eV, or −17 for Cs 5p, Rb 4p and Sn 5s. A shell may have gaps between its marks, so its centre is a mean and needn't be a level. Weight in a distant band can pull a mark far out, and the centre too.", "The shares of the highest filled and the lowest empty state are means over any states that are degenerate with them. Those within 0.3 eV can differ, since a flatter band nearby can outweigh that state.", "The empty d shell of Cs isn't projected on, so the other atoms' shares take in part of that weight.", "These states are calculated without spin–orbit coupling, which would split Cs 5p, Rb 4p and Sn 5p.", "The remaining notes are on the crystal's structure and ground state.", "The gap of a halide in r²SCAN is typically 25 to 35% too narrow, by our tests."], "caution": "Some of these results are doubtful; see the notes after them.", "structure": {"cell": {"a": 6.829, "c": 34.97}, "sites": [["Cs", "6c", 0, 0, 0.1414], ["Cs", "6c", 0, 0, 0.2656], ["Rb", "6c", 0, 0, 0.4028], ["Sn", "3a", 0, 0, 0], ["Sn", "3b", 0, 0, 0.5], ["F", "18h", 0.1356, 0.8644, 0.0328], ["F", "18h", 0.1627, 0.8373, 0.4595]], "relaxed_in": "r²SCAN", "starting_structure": "a calculated one from the Alexandria database"}, "values": {"filled_shells": {"Cs 5p": {"electrons_per_atom": 5.9, "centre_eV": -8.05, "lower_mark_eV": -8.3, "upper_mark_eV": -7.5}, "Rb 4p": {"electrons_per_atom": 6.0, "centre_eV": -10.37, "lower_mark_eV": -10.5, "upper_mark_eV": -9.5}, "Sn 5s": {"electrons_per_atom": 1.2, "centre_eV": -4.71, "lower_mark_eV": -9.0, "upper_mark_eV": 0.0}, "Sn 5p": {"electrons_per_atom": 0.7, "centre_eV": -5.44, "lower_mark_eV": -7.3, "upper_mark_eV": -4.1}, "F 2p": {"electrons_per_atom": 5.7, "centre_eV": -4.32, "lower_mark_eV": -6.4, "upper_mark_eV": -3.1}}, "shares_within_0.3_eV_of_the_valence_band_top_percent": {"F 2p": 50, "Sn 5s": 42, "the rest": 8}, "shares_within_0.3_eV_of_the_conduction_band_bottom_percent": {"Sn 5s": 33, "F 2p": 17, "the rest": 50}, "shares_of_the_highest_filled_state_percent": {"F 2p": 50, "Sn 5s": 45, "the rest": 5}, "shares_of_the_lowest_empty_state_percent": {"Sn 5s": 26, "F 2p": 15, "the rest": 58}}, "ground_state": {"method": "r²SCAN", "program": "our DFT code", "energy_above_hull_meV_per_atom": 69, "magnetic_order": "none"}, "notes_on_the_results": {"notes": ["The highest energy at which Cs 5p holds most of the states is −7.64 eV, and the next band begins 0.75 eV above that. The highest energy at which Rb 4p holds most of the states is −10.29 eV, and the next band begins 1.30 eV above that.", "The rest of the states lies in shells that aren't named, such as most elements' outer s, or in no orbital, as between the atoms. At the conduction-band bottom it is so large that the named shells are a poor description. Most metals' empty p shells aren't projected on, so their neighbours' counts and shares take in part of that weight."]}, "run_times": {"this_property": ["Our DFT code, r²SCAN single point with density of states (20 atoms, 5×5×5 k-mesh, 10×10×10 k-mesh for the density of states): 64 s on 16 vCPUs (Intel Xeon)."]}}